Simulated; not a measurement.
{"formula": "CaSc2O4", "space_group": "Pnma", "property": "Bader charges", "method": {"name": "r²SCAN, with Bader's analysis of the density", "program": "our DFT code", "known_error": "In our tests on over 100 crystals, our DFT code's and VASP's mean charges of an element differed by 0.01 e in the median, and by about 0.3 e at most, in perchlorates, where our DFT code's match a calculation with all the electrons."}, "notes": ["A Bader charge is not an oxidation state: in a salt it's usually smaller, and in an alloy it also counts how the atoms share the space.", "Our own script averages the atoms' charges, and gives any maximum of the density on a bond between two like atoms of a non-metal or metalloid to those atoms.", "The remaining notes are on the crystal's structure and ground state.", "The gap in r²SCAN is typically 20 to 30% too narrow, by our tests."], "structure": {"cell": {"a": 9.44, "b": 3.137, "c": 11.095}, "sites": [["Ca", "4c", 0.2443, 0.25, 0.1527], ["Sc", "4c", 0.0701, 0.25, 0.3876], ["Sc", "4c", 0.0802, 0.25, 0.893], ["O", "4c", 0.08, 0.25, 0.5756], ["O", "4c", 0.2923, 0.25, 0.828], ["O", "4c", 0.3765, 0.25, 0.524], ["O", "4c", 0.478, 0.25, 0.284]], "relaxed_in": "r²SCAN", "starting_structure": "a measured one from the Crystallography Open Database"}, "values": {"mean_charges_e": {"Ca": 1.57, "Sc": 2.07, "O": -1.43}, "mean_basin_volumes_Å3": {"Ca": 11.3, "Sc": 8.3, "O": 13.5}}, "ground_state": {"method": "r²SCAN", "program": "our DFT code", "energy_above_hull_meV_per_atom": 0, "magnetic_order": "none"}, "run_times": {"this_property": ["Our DFT code, r²SCAN single point with Bader charges (28 atoms, 120 k-points): 8 s on 16 vCPUs (AMD EPYC)."]}}